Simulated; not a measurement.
{"material": "amorphous SiO₂/largely crystalline HfO₂ with an oxide layer of 75% Sn and 25% Ce", "family": "dipole layers between amorphous silica and largely crystalline hafnia", "design": {"dopant": "Sn", "codopant": "Ce", "share": 25}, "added_cations_1e14_per_cm2": {"Ce": 1.81, "Sn": 5.44}, "method": "Learned potentials made this structure. NEP89 quenched the two films, and PET-MAD relaxed them, and then, with every mass set to 25 u, melted the middle of the stack at 5000 K, held it at 3200 K for 4.5 ps, cooled it to 1400 K in 9 ps and then to 100 K, and relaxed it. r²SCAN at 500 eV (PAW, Γ point, dipole correction) then relaxed it for up to 12 steps, towards 0.12 eV/Å. Atoms tagged 0 stayed where the potentials put them, and those tagged 2 moved as one body. The undoped stacks' and crystalline oxides' values were calculated beforehand in the DFT code, with the same PAW files. A threshold shift is the vacuum step of a blank, which is the same stack with a layer of HfO₂, less this stack's.", "check_against_measurements": "This method missed its check: for six elements, differences between mean shifts were 0.32 V off, where 0.25 was allowed and predicting no change gives 0.44. That supports a large change's direction, and not its size. The other quantities are unchecked. No measured shift was compared for Ce. No measured shift was compared for Sn.", "limits": "There is no silicon channel, gate metal or fixed charge, and the layer was put at the interface by hand. The potentials have no explicit long-range electrostatics. PET-MAD's energies favour large dipoles more than r²SCAN's do, so it probably exaggerates differences between layers. The slab's free faces can set its gap. The melt's height is fixed by an assumed volume for each oxide, which the added thickness mostly repeats.", "note": "This is one small glass. Its step scatters from glass to glass by 0.6 to 1.2 V, depending on the layer, so only the mean of many is a prediction. A state's shares are as the DFT code divides it among the atoms, and another division would give other shares.", "zero_of_the_shifts": "The blank only adds HfO₂ to HfO₂, which should shift nothing, yet its vacuum step lies 0.26 ± 0.05 V from that of the stack with no layer, for an unknown cause. So the zero of these shifts is unsure by about that much, and those from the blank were mostly more negative than the measured ones. This layer's mean shift is negative from the blank and positive from the stack with no layer, so the calculation doesn't show which way it moves a threshold.", "threshold_shift_of_all_cells_V": {"mean": -0.17, "standard_error": 0.061, "cells": 120, "mean_from_the_stack_with_no_layer": 0.108}, "r2SCAN": {"vacuum_step_hafnia_less_silica_eV": -1.774, "slab_gap_eV": 1.411, "highest_filled_state_shares": {"Si": 0.01, "O": 0.95, "Hf": 0.04, "Sn": 0.01, "Ce": 0.0}, "lowest_empty_state_shares": {"Si": 0.0, "O": 0.03, "Hf": 0.0, "Sn": 0.0, "Ce": 0.96}, "threshold_shift_V": 0.526, "largest_force_left_eV_per_angstrom": 0.984, "dopants": {"Ce": {"effective_coordination_number": 4.11, "oxygen_bond_angstrom": 2.157, "share_of_its_oxygens_on_Si": 0.44, "share_of_its_oxygens_on_Hf": 0.56}, "Sn": {"effective_coordination_number": 4.71, "oxygen_bond_angstrom": 2.017, "share_of_its_oxygens_on_Si": 0.35, "share_of_its_oxygens_on_Hf": 0.57}}, "Si_O_Si_bridges": 40, "oxygens_on_one_Si": 16, "O_O_bonds": 0}, "structure_from_the_learned_potentials": {"cell_angstrom": [10.5, 10.5, 29.0], "elements": "Si O O O O O O Si O Si O O Si O Si Si O O O O O O O Si O Si Si Si O Si O O Si O Si O O O Si Si O O O O O O Si Si O O O O O O Si Si O O O O O Si Si O O O O Si O Si O Si Hf O O Hf O O Hf Hf Hf O O Hf O O Hf O O O O O O Hf Hf O O Hf O O O O O O O O Hf O O Hf O O Hf Hf O O Hf O O O O O O Hf O Hf O O O Hf O O O Hf Hf Hf Hf O O O O O Hf Hf O Sn O O Sn Sn O Sn O O O O O O O Ce Ce O Sn Sn O O O O", "tags": "111010101010111010011001010101100011111010010110000111001101001101000001211112221112221121212212111211121112221221221211222121111212212121212222111111111111111111111111", "positions_angstrom": [[6.246, 1.926, 12.875], [2.57, 3.366, 11.783], [1.944, 4.433, 14.218], [4.388, 4.452, 5.986], [9.588, 5.26, 10.271], [7.135, 4.186, 5.919], [10.47, 0.033, 10.901], [8.097, 5.47, 6.295], [2.052, 3.395, 16.651], [2.338, 1.19, 5.73], [6.526, 1.009, 9.728], [5.652, 2.505, 7.364], [4.988, 7.81, 9.522], [5.862, 6.656, 10.235], [1.326, 1.93, 16.508], [0.326, 8.301, 8.356], [7.846, 9.425, 11.062], [5.387, 7.601, 7.964], [7.51, 8.94, 6.897], [5.161, 2.656, 11.874], [9.282, 7.366, 11.951], [2.685, 3.723, 7.698], [7.8, 0.941, 7.488], [8.501, 4.522, 9.323], [9.202, 10.196, 5.342], [1.867, 3.169, 13.251], [0.176, 9.542, 5.673], [10.07, 6.748, 10.68], [9.549, 5.746, 5.594], [3.904, 3.077, 10.901], [8.626, 9.327, 13.669], [5.148, 8.707, 5.702], [6.307, 1.23, 8.135], [0.181, 9.492, 7.287], [1.429, 9.849, 10.724], [3.551, 6.702, 12.264], [9.764, 7.824, 9.48], [3.426, 7.469, 9.794], [5.798, 5.11, 9.784], [5.132, 10.328, 5.958], [9.596, 0.278, 19.779], [1.743, 5.409, 5.758], [5.978, 4.854, 8.2], [0.976, 2.396, 9.391], [0.517, 6.892, 7.565], [3.531, 2.192, 9.549], [2.536, 7.248, 11.158], [0.481, 6.482, 5.991], [0.49, 7.967, 5.206], [2.345, 2.781, 5.273], [3.814, 0.568, 5.413], [5.337, 9.227, 10.236], [1.47, 9.098, 9.273], [7.185, 4.498, 10.304], [2.765, 4.144, 6.128], [6.256, 7.944, 6.633], [4.422, 4.498, 10.312], [2.253, 0.535, 16.394], [8.501, 5.274, 7.87], [1.169, 6.443, 10.85], [6.557, 0.323, 5.296], [7.849, 10.387, 6.226], [6.474, 10.25, 10.795], [2.542, 1.848, 13.926], [1.267, 0.123, 5.101], [8.87, 2.958, 9.248], [5.297, 0.058, 7.584], [2.272, 2.344, 8.444], [1.971, 1.234, 7.314], [5.749, 4.013, 6.81], [7.004, 6.656, 6.015], [8.13, 8.454, 12.381], [9.967, 2.09, 23.464], [7.403, 9.212, 18.297], [9.76, 4.026, 19.92], [0.193, 2.184, 19.821], [1.86, 8.924, 17.965], [3.569, 3.838, 23.89], [2.126, 7.337, 22.369], [4.717, 5.587, 23.457], [3.483, 3.953, 18.153], [7.924, 3.434, 16.034], [0.005, 2.008, 15.608], [9.965, 5.589, 23.472], [5.967, 5.588, 21.872], [6.009, 0.337, 23.838], [2.804, 0.302, 18.531], [4.274, 9.608, 19.067], [8.817, 7.34, 23.899], [1.124, 1.659, 18.137], [8.82, 0.346, 23.899], [9.155, 2.222, 18.322], [8.818, 3.838, 23.894], [4.716, 9.084, 23.462], [3.363, 7.418, 18.515], [0.716, 9.082, 21.887], [4.125, 9.261, 13.814], [0.711, 5.49, 19.571], [6.594, 1.99, 18.116], [0.76, 3.84, 23.837], [7.172, 7.288, 20.306], [1.896, 8.645, 11.756], [7.128, 3.819, 20.125], [3.244, 9.086, 22.075], [7.116, 5.553, 17.992], [3.935, 1.929, 18.766], [8.572, 4.142, 18.181], [8.496, 2.09, 22.075], [0.76, 0.339, 23.837], [7.382, 7.339, 22.365], [9.86, 9.397, 16.744], [3.568, 7.337, 23.889], [9.967, 9.088, 23.474], [5.965, 5.644, 19.739], [8.495, 9.091, 22.088], [3.241, 5.588, 22.073], [5.806, 6.526, 16.522], [0.723, 2.088, 21.881], [4.6, 4.046, 19.935], [6.8, 0.439, 20.22], [0.715, 5.592, 21.885], [3.247, 2.086, 22.08], [6.01, 3.844, 23.837], [5.655, 2.322, 19.859], [3.569, 0.335, 23.893], [6.058, 8.946, 19.781], [7.837, 2.48, 13.013], [7.173, 7.711, 15.778], [7.573, 0.577, 16.234], [7.383, 0.34, 22.371], [1.811, 3.713, 20.032], [8.494, 5.59, 22.084], [6.008, 7.334, 23.833], [4.906, 7.497, 13.438], [7.38, 3.84, 22.365], [1.029, 5.223, 15.862], [4.715, 2.087, 23.469], [2.174, 5.68, 18.083], [5.969, 2.094, 21.887], [5.619, 1.864, 14.356], [0.759, 7.34, 23.847], [5.97, 9.083, 21.88], [2.131, 3.837, 22.364], [2.132, 0.336, 22.366], [9.855, 7.026, 19.488], [8.229, 9.292, 15.603], [1.784, 0.353, 20.236], [4.608, 5.71, 18.097], [2.682, 10.47, 13.299], [9.256, 3.134, 14.458], [6.718, 7.747, 12.736], [6.262, 2.319, 16.138], [1.399, 7.134, 15.758], [1.886, 7.282, 20.18], [2.483, 0.452, 11.343], [10.257, 4.985, 17.613], [9.867, 4.941, 14.862], [1.108, 9.726, 14.185], [4.522, 7.936, 16.971], [0.115, 8.842, 19.674], [9.998, 2.086, 10.792], [6.201, 0.42, 12.241], [1.202, 9.075, 16.005], [8.074, 0.556, 18.361], [5.033, 6.118, 14.794], [4.718, 7.305, 19.976], [4.861, 3.551, 16.75], [0.215, 2.858, 12.903]]}, "structure_after_r2SCAN": {"cell_angstrom": [10.5, 10.5, 29.0], "elements": "Si O O O O O O Si O Si O O Si O Si Si O O O O O O O Si O Si Si Si O Si O O Si O Si O O O Si Si O O O O O O Si Si O O O O O O Si Si O O O O O Si Si O O O O Si O Si O Si Hf O O Hf O O Hf Hf Hf O O Hf O O Hf O O O O O O Hf Hf O O Hf O O O O O O O O Hf O O Hf O O Hf Hf O O Hf O O O O O O Hf O Hf O O O Hf O O O Hf Hf Hf Hf O O O O O Hf Hf O Sn O O Sn Sn O Sn O O O O O O O Ce Ce O Sn Sn O O O O", "tags": "111010101010111010011001010101100011111010010110000111001101001101000001211112221112221121212212111211121112221221221211222121111212212121212222111111111111111111111111", "positions_angstrom": [[5.997, 1.771, 12.748], [2.467, 3.314, 11.71], [1.613, 4.346, 14.031], [4.388, 4.452, 5.986], [9.529, 5.255, 10.261], [7.135, 4.186, 5.919], [10.44, -0.097, 10.721], [8.097, 5.47, 6.295], [1.66, 3.136, 16.366], [2.338, 1.19, 5.73], [6.547, 0.952, 9.726], [5.652, 2.505, 7.364], [4.939, 7.735, 9.502], [5.839, 6.606, 10.21], [0.987, 1.669, 16.148], [0.326, 8.301, 8.356], [7.8, 9.432, 11.13], [5.387, 7.601, 7.964], [7.51, 8.94, 6.897], [5.076, 2.601, 11.719], [9.18, 7.313, 11.94], [2.685, 3.723, 7.698], [7.8, 0.941, 7.488], [8.45, 4.527, 9.314], [9.202, 10.196, 5.342], [1.62, 3.067, 13.08], [0.176, 9.542, 5.673], [10.023, 6.732, 10.683], [9.549, 5.746, 5.594], [3.806, 3.068, 10.838], [8.37, 8.998, 13.834], [5.148, 8.707, 5.702], [6.307, 1.23, 8.135], [0.181, 9.492, 7.287], [1.449, 9.808, 10.634], [3.521, 6.703, 12.265], [9.771, 7.841, 9.494], [3.384, 7.362, 9.757], [5.754, 5.064, 9.786], [5.132, 10.328, 5.958], [9.152, -0.01, 19.461], [1.743, 5.409, 5.758], [5.978, 4.854, 8.2], [0.938, 2.393, 9.344], [0.517, 6.892, 7.565], [3.503, 2.139, 9.515], [2.516, 7.186, 11.144], [0.481, 6.482, 5.991], [0.49, 7.967, 5.206], [2.345, 2.781, 5.273], [3.814, 0.568, 5.413], [5.283, 9.172, 10.154], [1.541, 9.053, 9.198], [7.141, 4.436, 10.308], [2.765, 4.144, 6.128], [6.256, 7.944, 6.633], [4.337, 4.485, 10.256], [1.925, 0.284, 16.057], [8.501, 5.274, 7.87], [1.113, 6.415, 10.881], [6.557, 0.323, 5.296], [7.849, 10.387, 6.226], [6.396, 10.164, 10.759], [2.203, 1.752, 13.858], [1.267, 0.123, 5.101], [8.798, 2.961, 9.158], [5.297, 0.058, 7.584], [2.272, 2.344, 8.444], [1.971, 1.234, 7.314], [5.749, 4.013, 6.81], [7.004, 6.656, 6.015], [7.985, 8.343, 12.387], [9.542, 1.79, 23.088], [6.928, 8.943, 17.768], [9.371, 3.711, 19.624], [-0.203, 1.877, 19.445], [1.399, 8.679, 17.597], [3.144, 3.538, 23.515], [1.701, 7.037, 21.993], [4.292, 5.287, 23.081], [2.995, 3.68, 17.907], [7.578, 3.217, 15.81], [-0.376, 1.698, 15.311], [9.54, 5.289, 23.097], [5.542, 5.288, 21.496], [5.584, 0.037, 23.462], [2.411, 0.011, 18.127], [3.925, 9.249, 18.456], [8.392, 7.04, 23.523], [0.729, 1.339, 17.769], [8.395, 0.046, 23.523], [8.79, 1.94, 17.991], [8.393, 3.538, 23.518], [4.291, 8.784, 23.087], [2.904, 7.162, 18.117], [0.291, 8.782, 21.511], [3.969, 9.189, 13.822], [0.249, 5.214, 19.213], [6.247, 1.812, 17.842], [0.335, 3.54, 23.461], [6.76, 7.021, 19.916], [1.905, 8.623, 11.677], [6.716, 3.556, 19.782], [2.819, 8.786, 21.699], [6.658, 5.265, 17.672], [3.553, 1.636, 18.383], [8.119, 3.84, 17.896], [8.071, 1.79, 21.699], [0.335, 0.039, 23.461], [6.957, 7.039, 21.99], [9.337, 9.092, 16.612], [3.144, 7.037, 23.514], [9.542, 8.788, 23.098], [5.522, 5.37, 19.413], [8.07, 8.791, 21.712], [2.816, 5.288, 21.698], [5.194, 5.842, 16.159], [0.298, 1.788, 21.506], [4.173, 3.737, 19.67], [6.383, 0.118, 19.816], [0.29, 5.292, 21.509], [2.822, 1.786, 21.704], [5.585, 3.544, 23.462], [5.222, 2.06, 19.521], [3.144, 0.035, 23.518], [5.649, 8.652, 19.398], [7.577, 2.26, 12.903], [6.237, 7.507, 15.374], [7.117, 0.356, 15.968], [6.958, 0.04, 21.995], [1.435, 3.433, 19.601], [8.069, 5.29, 21.708], [5.584, 7.034, 23.457], [4.869, 7.405, 13.551], [6.955, 3.54, 21.989], [0.61, 5.048, 15.618], [4.29, 1.787, 23.094], [1.686, 5.42, 17.678], [5.544, 1.794, 21.511], [5.204, 1.737, 14.15], [0.334, 7.04, 23.471], [5.545, 8.783, 21.504], [1.706, 3.537, 21.989], [1.707, 0.036, 21.99], [9.419, 6.759, 19.162], [7.547, 8.9, 15.653], [1.409, 0.041, 19.856], [4.093, 5.411, 17.928], [2.539, 10.366, 13.255], [8.949, 2.908, 14.223], [6.526, 7.673, 12.559], [5.886, 2.155, 15.894], [0.741, 6.965, 15.438], [1.46, 6.982, 19.808], [2.389, 0.459, 11.319], [9.785, 4.716, 17.333], [9.467, 4.726, 14.589], [0.826, 9.603, 13.895], [3.784, 7.293, 16.289], [-0.283, 8.576, 19.282], [9.866, 1.907, 10.598], [5.93, 0.26, 12.179], [0.602, 8.886, 15.661], [7.674, 0.308, 18.03], [4.888, 5.489, 14.313], [4.317, 7.094, 19.584], [4.568, 3.516, 16.521], [-0.004, 2.728, 12.671]]}, "run_times": ["melt and quench of 2 cells with the learned potential PET-MAD, 64 runs (168 atoms): 2,030 to 7,468 s each on 4 vCPUs (AMD EPYC, Intel Xeon).", "r²SCAN relaxation, 128 runs (168 atoms): 374 to 7,427 s each on 16 vCPUs (AMD EPYC, Intel Xeon).", "HSE06 single point, 3 runs (168 atoms): 549 to 1,929 s each on 16 vCPUs (AMD EPYC, Intel Xeon)."]}